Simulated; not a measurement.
{"formula": "K4Er3ScO8", "space_group": "R-3m", "property": "point defect", "of": {"defect": "Zr on Sc's site"}, "method": {"name": "DD-RSH-CAM supercell at one k-point, with the atoms held where r²SCAN left them after a search in PBEsol, and corrected for its size", "program": "VASP 6.6.1, with our DFT code for the band gap and the permittivities, and pydefect 0.10.1 for the correction", "known_error": "Seventeen donors' levels were 0.19 eV from measured ones on average, but the six deeper than 0.1 eV were 0.4 off and the worst 1.7."}, "notes": ["Charges from +1 to −1 were calculated, in a supercell of 64 atoms whose images lie 9.9 Å apart. There, at one mean-value k-point, away from Γ, VASP relaxed nine defect structures with PBEsol, and then, with r²SCAN, the best at each charge that the defect held. A relaxation stops, often at its first step in the second functional, once it is predicted to gain under 4 meV more in the first or 8 meV in the second, and that gain is counted. One that runs out of steps may have up to 50 meV left. The size correction (after Kumagai and Oba) uses a static permittivity of 8.7 to 18.5 by axis.", "Only the nearest neighbours are listed, so longer bonds may be left out.", "In our tests on nine oxides of Zn, Cd or main-group metals, DD-RSH-CAM's gap was always wider than the measured one, by 0.7 eV on average. So this gap may be too wide, and levels may lie nearer one edge or both than is given.", "The remaining notes are on the crystal's structure and ground state.", "Er is calculated as trivalent, with its 4f electrons held in the core, so their moment and levels are left out. Its PAW file is pslibrary's, regenerated with an added f projector that was set by agreement with VASP.", "The gap in r²SCAN is usually too narrow, but the 4f levels that are left out, above all Pr's and Tb's, can really lie inside a wide gap, and make the real one narrower still."], "caution": "Some of these results are doubtful; see the notes after them.", "structure": {"cell": {"a": 6.724, "c": 18.493}, "sites": [["K", "3a", 0, 0, 0], ["K", "9e", 0.5, 0, 0], ["Er", "9d", 0.5, 0, 0.5], ["Sc", "3b", 0, 0, 0.5], ["O", "6c", 0, 0, 0.2285], ["O", "18h", 0.1617, 0.8383, 0.5607]], "relaxed_in": "r²SCAN", "starting_structure": "a calculated one from the Alexandria database"}, "values": {"host_band_gap_eV": 7.31, "stable_charges": [1, 0], "further_charges_may_be_stable": true, "transition_levels": [{"charges": "+1/0", "above_valence_band_eV": 6.34, "below_conduction_band_eV": 0.97}]}, "ground_state": {"method": "r²SCAN", "program": "our DFT code", "energy_above_hull_meV_per_atom": 11, "magnetic_order_without_4f_moments": "none"}, "notes_on_the_results": {"notes": ["VASP then ran DD-RSH-CAM on three of the defect's structures and on the perfect cell, with the atoms held. Those are the states that were stable in r²SCAN or might become so, with any other spin that lay lowest in PBEsol but that neither of the two could hold, and the hybrid hasn't tested any other charge. The valence-band top is the perfect cell's highest level, moved by r²SCAN's step from its k-point to the true top, and the gap of 7.3 eV is DD-RSH-CAM's by our DFT code. The 4f electrons of Er are held in the core, so any band edge, level or trapping that they would bring is left out. DD-RSH-CAM's share of exact exchange falls from 100% at short range to 29% at long range, which is the inverse of the crystal's electronic permittivity, and is half way between at 0.3 Å.", "As the Fermi level rises through the gap, the defect's charge goes from +1 to 0. (+1/0) lies 6.34 eV above the valence-band top and 0.97 eV below the conduction-band bottom. No negative state was found to be stable in the gap (but no starting structure put a second electron into the first one's distortion).", "Counting from the valence-band top, the study from r²SCAN's energies, in HSE06's gap of 5.5 eV, has (+1/0) at 4.63 eV. That puts (+1/0) 0.86 eV below HSE06's conduction-band bottom. That study's energy at a charge of 0 isn't plain r²SCAN's, whose self-interaction tends to spread a carrier. The trapped electron's energy is taken from its orbital, as calculated in the same structure without that carrier.", "At a charge of +1, it has 6 O at 2.15 Å, where Sc had 6 O at 2.19 Å. At a charge of 0, with one unpaired electron and 82% of the atoms' spin on one Zr, it has 6 O at 2.23 Å, where Sc had 6 O at 2.19 Å.", "With self-interaction taken out, the study in r²SCAN traps an electron 0.86 eV from the conduction-band bottom, at a charge of 0. Methods can differ by half an eV or more on such a carrier, even on one structure.", "Where Zr has a partly filled d or f shell, its levels are less sure, since its structures and spins come from semilocal functionals, and a hybrid too can misplace such a shell. At a charge of −1 the extra electrons spread widely from each of the search's usual starting structures that settled in PBEsol, whose conduction band lies too low. So three distorted starting structures were relaxed again at a k-point where that band lies 0.40 eV higher. None gave a settled structure with those electrons localised in the gap. A DX centre isn't ruled out."]}, "run_times": {"this_property": ["Our DFT code, r²SCAN DFPT permittivity and Born charges with their ground state (16 atoms, 50 k-points, 72-point k-mesh for the field's response in a reduced basis): 2.5 min on 16 vCPUs (Intel Xeon).", "Our DFT code, RPA@r²SCAN dielectric matrix at one q-point with its ground state (16 atoms, 4 k-points, 1,007 empty bands, 150 eV screening cutoff): 19 s on 16 vCPUs (Intel Xeon).", "Our DFT code, DD-RSH-CAM single point (16 atoms, 25 k-points): 25 s on 16 vCPUs (Intel Xeon).", "Our DFT code, DD-RSH-CAM's screened stand-in single point with band energies (16 atoms, 25 k-points, bands at 1 k-point): 61 s on 16 vCPUs (Intel Xeon).", "Our DFT code, r²SCAN single point (16 atoms, 50 k-points): 3 s on 4 vCPUs (AMD EPYC).", "Our DFT code, HSE06 single point with band energies (16 atoms, 25 k-points, bands at 1 k-point): 52 s on 16 vCPUs (Intel Xeon).", "Our DFT code, r²SCAN single point with band energies (16 atoms, 108 k-points, bands at 4 k-points): 19 s on 4 vCPUs (Intel Xeon).", "Our DFT code, r²SCAN DFPT Γ-point phonons, permittivity and Born charges with their ground state (16 atoms, 50 k-points, 72-point k-mesh for the field's response in a reduced basis): 8.0 min on 16 vCPUs (Intel Xeon).", "pydefect, finite-size charge corrections, 15 runs: 2 to 7 s each on 4 vCPUs (AMD EPYC), summing to 51 s.", "Its runs, timed or not, include those on the perfect crystal, and the semilocal search for the defect's structures."]}}